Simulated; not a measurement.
{"material": "amorphous Y₁O₀.₉₁N₀.₃₉ on Ga₂AsP", "family": "amorphous insulators on silicon, germanium and other cubic channels", "design": {"channel": "Ga2AsP", "host": "Y", "guest": null, "share": 0.2, "nitrogen": 0.3}, "what": "one periodic stack of amorphous Y₁O₀.₉₁N₀.₃₉ and Ga₂AsP(001), with two interfaces", "formula": "Ga48Y54As20N24O57P20", "method": "A stack is periodic, with two abrupt interfaces on Ga₂AsP(001), and has no native oxide, interlayer, hydrogen or fixed charge. Both of the channel's faces end in Ga. The insulator has just enough extra anions to take the electrons of the faces' cut bonds. The channel is an unstrained, ordered cell of eight atoms, and not a random alloy. The insulator was melted and quenched between the faces by the learned potential PET-MAD, with every mass set to 25 u, under restraints that keep the channel whole, its back bonds free of anions, the anions apart and the film unpolarised. Then r²SCAN relaxed it for up to about eight steps at one k-point, with the channel's inner planes held, and lined up the two sides by the potentials at their atoms. The insulator's edges are medians over 6 cells of the glass alone, which PET-MAD quenched and r²SCAN relaxed. They are from PBE0 with 1/ε∞ of exact exchange, in one snapshot of PET-MAD's zero-point and 300 K vibrations. The channel's edges are HSE06's at r²SCAN's lattice, with the valence edge raised as spin–orbit coupling raises r²SCAN's. The code is our DFT code, but for the channel's lattice and spin–orbit shift and the glass's ε∞, which are VASP's.", "check_against_measurements": {"summary": "This method failed its check, against internal photoemission from one group on 12 channels and photoemission from seven groups on silicon. Between channels, a change in the insulator's conduction edge over the channel's valence edge was 0.68 eV off (root mean square), where 0.5 was allowed and predicting no change gives 0.70. A change of insulator was 0.69 eV off for electrons, against 0.64, and 0.87 for holes, against 0.92. Without silica, both were about twice as far off as predicting no change. Against internal photoemission, the conduction edges of insulators other than silica lay 0.5 eV too low on silicon, on average, and 0.5 eV too high on germanium. Barriers for holes were 0.7 eV too high on average, and Al₂O₃'s and HfO₂'s on silicon 0.9 to 2.3 eV too high. Nine of the alloy channels weren't compared, SiGe among them. The channel's gap, which the barrier for electrons subtracts, is unchecked, as are the density, the permittivity and the bonds.", "properties": {}}, "caveats": ["The potential feels no long-range field, and it sets where the ions near the interface end up, and so the interface's dipole. Melting eight pairs again in r²SCAN moved their mean barriers by up to 0.7 eV, and the standard errors leave that out.", "A stack has a gap if r²SCAN gives it over 0.3 eV at its one k-point. The others are averaged in, and the mean is unsound if they are the majority.", "By our own rule, a cell is partly crystallised if its cations' strongest Bragg peak is over half a perfect crystal's. Glassy ones have 0.15 to 0.4 of it, and some lie between.", "The hybrid's gaps of these glasses can miss those of real films by about 2 eV either way. Silica's is 9.9 eV against a measured 8.9 (Afanas'ev and Stesmans, 2000)."], "this_stack": {"electron_barrier_ev": 0.498, "hole_barrier_ev": 1.127, "r2scan_gap_at_one_k_point_ev": 1.943}, "mean_of_all_stacks": {"electron_barrier_ev": 0.742, "hole_barrier_ev": 0.884, "percent_with_a_gap": 100.0}, "partly_crystallised": false, "strongest_bragg_peak_of_the_cations": 0.403, "mean_atom_of_the_channel_faces": {"bonds_to_insulator_anions": 1.938, "bonds_to_insulator_cations": 0.062, "bonds_along_the_face": 0.0, "share_with_under_four_bonds": 0.062}, "largest_force_left_ev_angstrom": 0.034, "quench_ps": 13.8, "structure_from_learned_potential": {"lattice_angstrom": [[11.115, 0.0, 0.0], [0.0, 11.115, 0.0], [0.0, 0.0, 33.438]], "sites_fractional": [["Ga", 0.0078, 0.0193, 0.4222], ["Ga", 0.238, 0.2467, 0.4175], ["Ga", 0.9727, 0.4696, 0.4022], ["Ga", 0.2569, 0.7546, 0.4171], ["Ga", 0.4755, 0.9808, 0.4219], ["Ga", 0.7758, 0.2709, 0.4176], ["Ga", 0.5435, 0.5126, 0.4084], ["Ga", 0.7292, 0.7465, 0.4214], ["P", 0.1323, 0.3748, 0.372], ["As", 0.3763, 0.1269, 0.3767], ["P", 0.1251, 0.8803, 0.3794], ["As", 0.3815, 0.623, 0.3749], ["P", 0.6429, 0.3718, 0.3703], ["As", 0.8801, 0.1263, 0.3747], ["P", 0.6206, 0.8778, 0.3778], ["As", 0.8768, 0.6425, 0.3751], ["Ga", 0.0056, 0.2479, 0.3313], ["Ga", 0.2462, 0.0025, 0.3342], ["Ga", 0.0106, 0.7571, 0.3332], ["Ga", 0.2514, 0.5034, 0.3317], ["Ga", 0.5069, 0.2496, 0.3328], ["Ga", 0.7445, 1.0, 0.3342], ["Ga", 0.507, 0.7527, 0.3331], ["Ga", 0.7531, 0.5086, 0.3312], ["P", 0.125, 0.125, 0.2909], ["As", 0.375, 0.375, 0.2909], ["P", 0.125, 0.625, 0.2909], ["As", 0.375, 0.875, 0.2909], ["P", 0.625, 0.125, 0.2909], ["As", 0.875, 0.375, 0.2909], ["P", 0.625, 0.625, 0.2909], ["As", 0.875, 0.875, 0.2909], ["Ga", 0.0044, 0.0, 0.2493], ["Ga", 0.2456, 0.25, 0.2493], ["Ga", 0.0044, 0.5, 0.2493], ["Ga", 0.2456, 0.75, 0.2493], ["Ga", 0.5044, 0.0, 0.2493], ["Ga", 0.7456, 0.25, 0.2493], ["Ga", 0.5044, 0.5, 0.2493], ["Ga", 0.7456, 0.75, 0.2493], ["P", 0.125, 0.375, 0.2078], ["As", 0.375, 0.125, 0.2078], ["P", 0.125, 0.875, 0.2078], ["As", 0.375, 0.625, 0.2078], ["P", 0.625, 0.375, 0.2078], ["As", 0.875, 0.125, 0.2078], ["P", 0.625, 0.875, 0.2078], ["As", 0.875, 0.625, 0.2078], ["Ga", 0.0044, 0.25, 0.1662], ["Ga", 0.2456, 0.0, 0.1662], ["Ga", 0.0044, 0.75, 0.1662], ["Ga", 0.2456, 0.5, 0.1662], ["Ga", 0.5044, 0.25, 0.1662], ["Ga", 0.7456, 0.0, 0.1662], ["Ga", 0.5044, 0.75, 0.1662], ["Ga", 0.7456, 0.5, 0.1662], ["P", 0.125, 0.125, 0.1247], ["As", 0.375, 0.375, 0.1247], ["P", 0.125, 0.625, 0.1247], ["As", 0.375, 0.875, 0.1247], ["P", 0.625, 0.125, 0.1247], ["As", 0.875, 0.375, 0.1247], ["P", 0.625, 0.625, 0.1247], ["As", 0.875, 0.875, 0.1247], ["Ga", 0.0047, 0.0002, 0.0816], ["Ga", 0.2372, 0.2592, 0.0833], ["Ga", 0.9976, 0.5089, 0.0826], ["Ga", 0.2529, 0.75, 0.0809], ["Ga", 0.4975, 0.003, 0.0795], ["Ga", 0.7482, 0.2458, 0.084], ["Ga", 0.5012, 0.5038, 0.0843], ["Ga", 0.7446, 0.7551, 0.0811], ["P", 0.1079, 0.378, 0.0418], ["As", 0.3663, 0.1507, 0.0377], ["P", 0.1398, 0.8904, 0.0387], ["As", 0.3751, 0.6125, 0.0379], ["P", 0.6338, 0.3849, 0.0469], ["As", 0.8698, 0.1225, 0.0395], ["P", 0.6207, 0.8731, 0.0361], ["As", 0.8796, 0.6398, 0.0371], ["Ga", 0.9683, 0.2763, 0.9983], ["Ga", 0.2067, 0.0702, 0.9942], ["Ga", 0.0421, 0.7417, 0.9986], ["Ga", 0.2193, 0.4975, 0.9978], ["Ga", 0.5259, 0.269, 0.0031], ["Ga", 0.7289, 0.0189, 0.9949], ["Ga", 0.5264, 0.7141, 0.9963], ["Ga", 0.7567, 0.4917, 0.0014], ["N", 0.0991, 0.1231, 0.5377], ["N", 0.7169, 0.2363, 0.4688], ["O", 0.7019, 0.5206, 0.6877], ["O", 0.3121, 0.2571, 0.8627], ["Y", 0.1084, 0.8717, 0.8535], ["Y", 0.1373, 0.0334, 0.6954], ["Y", 0.8827, 0.4463, 0.9099], ["O", 0.5248, 0.8881, 0.6338], ["Y", 0.7369, 0.9922, 0.8486], ["Y", 0.2797, 0.0971, 0.5003], ["Y", 0.0373, 0.5452, 0.8082], ["Y", 0.9895, 0.8455, 0.6134], ["Y", 0.1852, 0.3271, 0.5544], ["Y", 0.0616, 0.6336, 0.6964], ["Y", 0.3378, 0.4659, 0.6438], ["N", 0.1892, 0.5118, 0.5281], ["O", 0.134, 0.8258, 0.7114], ["Y", 0.9749, 0.2239, 0.4819], ["N", 0.7456, 0.9864, 0.938], ["Y", 0.7932, 0.53, 0.7469], ["Y", 0.5351, 0.5637, 0.5756], ["O", 0.8883, 0.919, 0.5609], ["N", 0.027, 0.0796, 0.6335], ["Y", 0.8149, 0.0448, 0.6802], ["Y", 0.2504, 0.6924, 0.5615], ["Y", 0.2013, 0.3924, 0.7404], ["Y", 0.7367, 0.6851, 0.8367], ["N", 0.9013, 0.3916, 0.444], ["O", 0.6607, 0.1692, 0.825], ["O", 0.8448, 0.2375, 0.6874], ["Y", 0.7186, 0.0295, 0.4912], ["O", 0.3593, 0.6335, 0.7983], ["O", 0.8398, 0.528, 0.815], ["Y", 0.9107, 0.1668, 0.5753], ["O", 0.517, 0.3385, 0.9507], ["O", 0.8749, 0.7084, 0.7168], ["Y", 0.5757, 0.2328, 0.7638], ["O", 0.5504, 0.2387, 0.7004], ["O", 0.1764, 0.3607, 0.6179], ["O", 0.0219, 0.8527, 0.9542], ["Y", 0.3375, 0.5288, 0.4819], ["Y", 0.5682, 0.5246, 0.9149], ["Y", 0.4061, 0.7384, 0.8567], ["N", 0.9588, 0.6444, 0.6331], ["Y", 0.7955, 0.753, 0.5304], ["Y", 0.8502, 0.8026, 0.9268], ["O", 0.9653, 0.2643, 0.8087], ["Y", 0.7873, 0.3175, 0.8317], ["O", 0.8053, 0.6294, 0.8996], ["O", 0.5059, 0.4357, 0.4557], ["N", 0.9017, 0.8939, 0.8724], ["O", 0.8421, 0.5612, 0.518], ["N", 0.9283, 0.0225, 0.4722], ["Y", 0.4302, 0.0502, 0.8379], ["O", 0.1104, 0.0686, 0.8734], ["N", 0.2278, 0.7519, 0.8911], ["O", 0.1883, 0.4099, 0.8067], ["O", 0.7511, 0.334, 0.7631], ["O", 0.4552, 0.3909, 0.7735], ["Y", 0.252, 0.7812, 0.7671], ["Y", 0.027, 0.2827, 0.655], ["Y", 0.8937, 0.5056, 0.5832], ["N", 0.5031, 0.0459, 0.4735], ["Y", 0.2474, 0.8232, 0.95], ["O", 0.6392, 0.6574, 0.7685], ["O", 0.7574, 0.8168, 0.4696], ["O", 0.0771, 0.1571, 0.9708], ["N", 0.885, 0.2305, 0.8907], ["O", 0.9435, 0.0272, 0.7306], ["O", 0.6555, 0.9781, 0.711], ["O", 0.2539, 0.4003, 0.9526], ["N", 0.3087, 0.0161, 0.6596], ["O", 0.8612, 0.3365, 0.6129], ["Y", 0.9674, 0.065, 0.9182], ["O", 0.6313, 0.8762, 0.5367], ["N", 0.3719, 0.1979, 0.5485], ["Y", 0.0945, 0.2598, 0.8547], ["O", 0.6614, 0.6004, 0.4361], ["O", 0.4529, 0.7829, 0.9504], ["N", 0.5489, 0.9051, 0.8627], ["O", 0.2681, 0.9082, 0.5234], ["N", 0.01, 0.4801, 0.7403], ["Y", 0.7181, 0.4518, 0.482], ["Y", 0.9284, 0.8463, 0.7597], ["Y", 0.5845, 0.875, 0.759], ["O", 0.9748, 0.3375, 0.5386], ["Y", 0.9397, 0.2417, 0.7462], ["O", 0.1893, 0.6432, 0.4524], ["O", 0.7579, 0.8697, 0.7958], ["O", 0.1861, 0.8501, 0.6032], ["Y", 0.6717, 0.9533, 0.5955], ["N", 0.3686, 0.6371, 0.6123], ["O", 0.6927, 0.3947, 0.8887], ["Y", 0.5529, 0.2491, 0.5778], ["O", 0.5904, 0.3895, 0.5315], ["N", 0.1177, 0.2312, 0.7119], ["Y", 0.3653, 0.429, 0.8301], ["Y", 0.5078, 0.2563, 0.4829], ["O", 0.3798, 0.5271, 0.8868], ["N", 0.2797, 0.5466, 0.704], ["Y", 0.6774, 0.338, 0.6629], ["N", 0.8479, 0.3752, 0.9711], ["Y", 0.5043, 0.0608, 0.6744], ["Y", 0.5361, 0.961, 0.9299], ["Y", 0.3535, 0.2377, 0.9264], ["O", 0.1268, 0.141, 0.4418], ["O", 0.303, 0.2915, 0.4671], ["O", 0.3787, 0.8467, 0.4402], ["Y", 0.227, 0.044, 0.5997], ["O", 0.3032, 0.029, 0.949], ["O", 0.0186, 0.7337, 0.53], ["O", 0.5098, 0.1345, 0.9005], ["O", 0.727, 0.1194, 0.5521], ["O", 0.608, 0.1352, 0.9821], ["Y", 0.0383, 0.5753, 0.4931], ["N", 0.4223, 0.657, 0.5234], ["O", 0.4896, 0.0498, 0.7757], ["Y", 0.4536, 0.846, 0.504], ["O", 0.0561, 0.4625, 0.876], ["N", 0.5235, 0.3994, 0.619], ["O", 0.637, 0.5992, 0.9739], ["Y", 0.4649, 0.5832, 0.7451], ["O", 0.5731, 0.6295, 0.8601], ["O", 0.7254, 0.6373, 0.5882], ["N", 0.068, 0.7488, 0.7967], ["O", 0.3017, 0.8945, 0.8191], ["O", 0.4287, 0.7819, 0.7251], ["O", 0.8073, 0.8821, 0.6403], ["Y", 0.6845, 0.2247, 0.9254], ["Y", 0.359, 0.8022, 0.6558], ["Y", 0.7734, 0.6853, 0.6568], ["O", 0.6461, 0.1263, 0.6308], ["Y", 0.0454, 0.9315, 0.5178], ["Y", 0.199, 0.5531, 0.9114], ["N", 0.1542, 0.6381, 0.9723]]}, "structure_after_r2scan": {"lattice_angstrom": [[11.115, 0.0, 0.0], [0.0, 11.115, 0.0], [0.0, 0.0, 33.438]], "sites_fractional": [["Ga", 0.0034, 0.0133, 0.4213], ["Ga", 0.2326, 0.2352, 0.4189], ["Ga", 0.9708, 0.4626, 0.4038], ["Ga", 0.249, 0.7438, 0.4178], ["Ga", 0.4683, 0.9692, 0.4237], ["Ga", 0.7746, 0.2661, 0.4169], ["Ga", 0.5376, 0.5072, 0.409], ["Ga", 0.7282, 0.735, 0.4222], ["P", 0.1317, 0.3699, 0.3732], ["As", 0.3754, 0.1211, 0.3778], ["P", 0.1224, 0.8751, 0.3794], ["As", 0.3784, 0.6194, 0.3752], ["P", 0.6409, 0.3696, 0.3704], ["As", 0.8789, 0.1238, 0.3738], ["P", 0.6187, 0.8722, 0.3794], ["As", 0.8758, 0.6358, 0.3758], ["Ga", 0.0048, 0.2466, 0.3314], ["Ga", 0.2441, 0.9995, 0.3346], ["Ga", 0.0082, 0.754, 0.3334], ["Ga", 0.2484, 0.5004, 0.3321], ["Ga", 0.5049, 0.2471, 0.3332], ["Ga", 0.7414, 0.9971, 0.3346], ["Ga", 0.5052, 0.7507, 0.3336], ["Ga", 0.7508, 0.5059, 0.3313], ["P", 0.125, 0.125, 0.2909], ["As", 0.375, 0.375, 0.2909], ["P", 0.125, 0.625, 0.2909], ["As", 0.375, 0.875, 0.2909], ["P", 0.625, 0.125, 0.2909], ["As", 0.875, 0.375, 0.2909], ["P", 0.625, 0.625, 0.2909], ["As", 0.875, 0.875, 0.2909], ["Ga", 0.0044, 0.0, 0.2493], ["Ga", 0.2456, 0.25, 0.2493], ["Ga", 0.0044, 0.5, 0.2493], ["Ga", 0.2456, 0.75, 0.2493], ["Ga", 0.5044, 0.0, 0.2493], ["Ga", 0.7456, 0.25, 0.2493], ["Ga", 0.5044, 0.5, 0.2493], ["Ga", 0.7456, 0.75, 0.2493], ["P", 0.125, 0.375, 0.2078], ["As", 0.375, 0.125, 0.2078], ["P", 0.125, 0.875, 0.2078], ["As", 0.375, 0.625, 0.2078], ["P", 0.625, 0.375, 0.2078], ["As", 0.875, 0.125, 0.2078], ["P", 0.625, 0.875, 0.2078], ["As", 0.875, 0.625, 0.2078], ["Ga", 0.0044, 0.25, 0.1662], ["Ga", 0.2456, 0.0, 0.1662], ["Ga", 0.0044, 0.75, 0.1662], ["Ga", 0.2456, 0.5, 0.1662], ["Ga", 0.5044, 0.25, 0.1662], ["Ga", 0.7456, 0.0, 0.1662], ["Ga", 0.5044, 0.75, 0.1662], ["Ga", 0.7456, 0.5, 0.1662], ["P", 0.125, 0.125, 0.1247], ["As", 0.375, 0.375, 0.1247], ["P", 0.125, 0.625, 0.1247], ["As", 0.375, 0.875, 0.1247], ["P", 0.625, 0.125, 0.1247], ["As", 0.875, 0.375, 0.1247], ["P", 0.625, 0.625, 0.1247], ["As", 0.875, 0.875, 0.1247], ["Ga", 0.0026, 0.0007, 0.0814], ["Ga", 0.2392, 0.2565, 0.0832], ["Ga", 0.9982, 0.5072, 0.0829], ["Ga", 0.2518, 0.7495, 0.0808], ["Ga", 0.4967, 0.002, 0.0792], ["Ga", 0.7479, 0.2439, 0.0834], ["Ga", 0.5028, 0.5016, 0.0842], ["Ga", 0.743, 0.7547, 0.0814], ["P", 0.1063, 0.3723, 0.0433], ["As", 0.3648, 0.1452, 0.0371], ["P", 0.1342, 0.8857, 0.0396], ["As", 0.3713, 0.6071, 0.039], ["P", 0.6314, 0.3801, 0.0461], ["As", 0.8654, 0.117, 0.0385], ["P", 0.6161, 0.8673, 0.0368], ["As", 0.8763, 0.636, 0.0385], ["Ga", 0.969, 0.2709, 0.9986], ["Ga", 0.2001, 0.0578, 0.9957], ["Ga", 0.0356, 0.7361, 0.9994], ["Ga", 0.2153, 0.4924, 0.9993], ["Ga", 0.5246, 0.2623, 0.0017], ["Ga", 0.7218, 0.0095, 0.9943], ["Ga", 0.5225, 0.7038, 0.9972], ["Ga", 0.7566, 0.4875, 0.0018], ["N", 0.081, 0.1023, 0.5374], ["N", 0.7133, 0.2236, 0.4674], ["O", 0.6917, 0.4934, 0.6868], ["O", 0.2923, 0.2523, 0.8665], ["Y", 0.0964, 0.8546, 0.8531], ["Y", 0.1211, 0.0105, 0.6931], ["Y", 0.8711, 0.4279, 0.9096], ["O", 0.5091, 0.8633, 0.6328], ["Y", 0.7281, 0.9666, 0.8464], ["Y", 0.2715, 0.0834, 0.5025], ["Y", 0.0259, 0.5247, 0.8081], ["Y", 0.9778, 0.8054, 0.6072], ["Y", 0.165, 0.3067, 0.5563], ["Y", 0.0502, 0.6087, 0.6954], ["Y", 0.3203, 0.4402, 0.6436], ["N", 0.1747, 0.489, 0.5269], ["O", 0.1147, 0.8027, 0.7129], ["Y", 0.9618, 0.2106, 0.4827], ["N", 0.7359, 0.9697, 0.9381], ["Y", 0.7824, 0.5045, 0.7457], ["Y", 0.5181, 0.5387, 0.5762], ["O", 0.8713, 0.9043, 0.5572], ["N", 0.0107, 0.0614, 0.6332], ["Y", 0.8045, 0.0172, 0.6779], ["Y", 0.2369, 0.6687, 0.5617], ["Y", 0.1822, 0.3675, 0.7406], ["Y", 0.7241, 0.6622, 0.8351], ["N", 0.8973, 0.3847, 0.4453], ["O", 0.6515, 0.1483, 0.8292], ["O", 0.8276, 0.2098, 0.6881], ["Y", 0.7098, 0.0081, 0.4916], ["O", 0.3451, 0.6123, 0.7983], ["O", 0.8287, 0.5064, 0.8146], ["Y", 0.8946, 0.14, 0.5755], ["O", 0.5093, 0.3255, 0.9491], ["O", 0.8623, 0.6816, 0.7157], ["Y", 0.5643, 0.2117, 0.7645], ["O", 0.5404, 0.21, 0.7016], ["O", 0.1516, 0.347, 0.6186], ["O", 0.0095, 0.8435, 0.9552], ["Y", 0.3237, 0.5079, 0.4813], ["Y", 0.564, 0.5137, 0.9142], ["Y", 0.3938, 0.7175, 0.8561], ["N", 0.9456, 0.6145, 0.6324], ["Y", 0.7787, 0.7322, 0.5316], ["Y", 0.8403, 0.7857, 0.9264], ["O", 0.9546, 0.2405, 0.8085], ["Y", 0.7785, 0.298, 0.8314], ["O", 0.7831, 0.6117, 0.9], ["O", 0.4979, 0.4232, 0.4545], ["N", 0.8922, 0.8762, 0.8727], ["O", 0.8324, 0.5435, 0.5184], ["N", 0.9188, 0.0109, 0.4702], ["Y", 0.4248, 0.0257, 0.838], ["O", 0.0987, 0.0512, 0.8743], ["N", 0.2161, 0.7382, 0.8913], ["O", 0.1756, 0.3893, 0.8065], ["O", 0.7386, 0.3092, 0.7642], ["O", 0.445, 0.3691, 0.7754], ["Y", 0.2397, 0.7602, 0.7669], ["Y", 0.0061, 0.2618, 0.6556], ["Y", 0.8759, 0.4763, 0.5831], ["N", 0.4965, 0.0303, 0.4758], ["Y", 0.239, 0.8114, 0.9497], ["O", 0.6259, 0.633, 0.7669], ["O", 0.7602, 0.8001, 0.4712], ["O", 0.074, 0.1485, 0.9715], ["N", 0.8773, 0.2178, 0.892], ["O", 0.9272, 0.0015, 0.7297], ["O", 0.6448, 0.9453, 0.7079], ["O", 0.2477, 0.3925, 0.955], ["N", 0.2946, 0.9925, 0.6591], ["O", 0.8379, 0.3102, 0.614], ["Y", 0.9566, 0.0491, 0.9191], ["O", 0.6161, 0.8514, 0.5363], ["N", 0.3431, 0.1706, 0.556], ["Y", 0.0821, 0.2434, 0.8557], ["O", 0.6542, 0.5927, 0.4378], ["O", 0.4439, 0.7696, 0.9521], ["N", 0.5406, 0.8834, 0.8638], ["O", 0.2581, 0.8932, 0.5262], ["N", 0.9967, 0.4593, 0.7402], ["Y", 0.7079, 0.4377, 0.4821], ["Y", 0.921, 0.8195, 0.7575], ["Y", 0.576, 0.8467, 0.757], ["O", 0.9564, 0.3153, 0.5415], ["Y", 0.9237, 0.2092, 0.7462], ["O", 0.1776, 0.6351, 0.4537], ["O", 0.7484, 0.8437, 0.7947], ["O", 0.1744, 0.8213, 0.6056], ["Y", 0.6551, 0.9296, 0.5951], ["N", 0.3529, 0.6105, 0.6124], ["O", 0.6803, 0.3774, 0.8876], ["Y", 0.5327, 0.224, 0.5772], ["O", 0.5751, 0.3641, 0.5302], ["N", 0.0998, 0.2055, 0.7118], ["Y", 0.3521, 0.4144, 0.8309], ["Y", 0.5078, 0.2401, 0.4791], ["O", 0.3682, 0.518, 0.8874], ["N", 0.2643, 0.5194, 0.7042], ["Y", 0.6634, 0.3112, 0.6618], ["N", 0.8551, 0.377, 0.9729], ["Y", 0.491, 0.0351, 0.6742], ["Y", 0.5276, 0.9411, 0.9296], ["Y", 0.3392, 0.2241, 0.9283], ["O", 0.1193, 0.1322, 0.4423], ["O", 0.2995, 0.275, 0.4689], ["O", 0.367, 0.8393, 0.4415], ["Y", 0.2139, 0.0197, 0.5985], ["O", 0.294, 0.0142, 0.951], ["O", 0.011, 0.7161, 0.5375], ["O", 0.49, 0.1139, 0.9009], ["O", 0.7076, 0.0977, 0.5512], ["O", 0.6083, 0.13, 0.9815], ["Y", 0.0266, 0.5648, 0.4943], ["N", 0.4072, 0.635, 0.5233], ["O", 0.4917, 0.0238, 0.777], ["Y", 0.438, 0.8259, 0.5051], ["O", 0.0455, 0.4486, 0.8767], ["N", 0.5064, 0.3737, 0.6186], ["O", 0.6325, 0.59, 0.9748], ["Y", 0.4491, 0.5589, 0.7449], ["O", 0.5596, 0.6064, 0.8571], ["O", 0.7091, 0.6118, 0.5884], ["N", 0.0561, 0.7273, 0.7975], ["O", 0.2929, 0.8749, 0.8185], ["O", 0.4139, 0.7581, 0.7252], ["O", 0.7975, 0.8539, 0.6365], ["Y", 0.6649, 0.2045, 0.9203], ["Y", 0.3423, 0.78, 0.6545], ["Y", 0.7614, 0.6595, 0.6561], ["O", 0.6304, 0.1009, 0.6303], ["Y", 0.0298, 0.9167, 0.5158], ["Y", 0.1881, 0.5399, 0.9126], ["N", 0.1479, 0.6313, 0.974]]}, "definitions": "The barrier for holes is the channel's valence edge less the insulator's, and that for electrons is the insulator's conduction edge less the channel's. By our own rule, the glass's valence edge passes over one filled level for every 20 anions, which in oxides usually puts it 0.2 to 0.7 eV under the highest, and with nitrogen can put it further. Its conduction edge passes over up to as many empty levels that are spread over fewer than ten atoms.", "run_times": ["r²SCAN and HSE06 on the channel's crystal in our DFT code (8 atoms): 49 s on 16 vCPUs (AMD EPYC).", "melt, quench and vibrations of the glass with PET-MAD, 6 runs (99 atoms): 997 to 1,136 s each on 4 vCPUs (Intel Xeon).", "r²SCAN relaxation of the glass in our DFT code, 6 runs (99 atoms): 90 to 743 s each on 16 vCPUs (AMD EPYC).", "levels of the glass in our DFT code, once with HSE06 and twice with dielectric-dependent PBE0, 6 runs (99 atoms): 201 to 365 s each on 16 vCPUs (AMD EPYC).", "melt and quench of the insulator on the channel with PET-MAD, 10 runs (223 atoms): 643 to 2,545 s each on 16 vCPUs (AMD EPYC, Intel Xeon).", "r²SCAN relaxation of the stack in our DFT code, 10 runs (223 atoms): 251 to 680 s each on 16 vCPUs (AMD EPYC, Intel Xeon)."]}